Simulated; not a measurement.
{"formula": "Y3GaS6", "space_group": "Cmc2_1", "property": "spin–orbit splittings at the band edges", "method": {"name": "r²SCAN with spin–orbit coupling", "program": "dft", "known_error": "In our tests on 11 semiconductors with no atom heavier than tellurium, r²SCAN's split-off energies were typically 5% under the measured ones (in Carrier and Wei, arXiv:cond-mat/0403409), while its gaps are usually too narrow, and its spin splittings have had only one test against measurement (Sakano et al., arXiv:1205.3005)."}, "notes": ["The bands, and so the gap, were made self-consistent with spin–orbit coupling, with no atom moved.", "Coordinates of k are in the reciprocal axes of the conventional cell.", "The remaining notes are on the crystal's structure and ground state.", "The gap in r²SCAN is typically 20 to 30% too narrow, by our tests."], "values": {"r²SCAN_gap_without_the_coupling_eV": 2.5, "r²SCAN_gap_with_the_coupling_eV": 2.5, "valence_top_at": "near k = (0, 0.04, 0)", "conduction_bottom_at": "zone-boundary point k = (0, 1, 0)", "valence_spin_splitting_meV": 1, "valence_spin_splitting_coefficient_α_eV_Å": "under 0.05", "conduction_spin_splitting_meV": 0, "conduction_spin_splitting_coefficient_α_eV_Å": "under 0.05"}, "measured": ["Measured: band gap 2.88 eV (powder, optical absorption edge)."], "structure": {"cell": {"a": 10.695, "b": 13.288, "c": 6.451}, "sites": [["Y", "4a", 0, 0.0984, 0], ["Y", "8b", 0.185, 0.4002, 0.0873], ["Ga", "4a", 0, 0.2995, 0.6249], ["S", "4a", 0, 0.2832, 0.2757], ["S", "4a", 0, 0.459, 0.7689], ["S", "8b", 0.1626, 0.0299, 0.2927], ["S", "8b", 0.1647, 0.2331, 0.8024]], "relaxed_in": "r²SCAN", "starting_structure": "a calculated one from the Materials Project"}, "ground_state": {"method": "r²SCAN", "program": "dft", "energy_above_hull_meV_per_atom": 0, "magnetic_order": "none"}, "notes_on_the_results": {"notes": ["Without the coupling, neither edge is a threefold level that lies clear of the other bands, so no split-off energy is given.", "Spins at the valence edge: the band's two branches lie within 1 meV of each other. Near Γ they have no splitting that is linear in k, or one with a coefficient under 0.05 eV Å.", "Spins at the conduction edge: the band's two branches lie within 1 meV of each other. Near the zone-boundary point k = (0, 1, 0) they have no splitting that is linear in k, or one with a coefficient under 0.05 eV Å."]}, "run_times": {"this_property": ["r²SCAN+SOC single point with band energies (20 atoms, 24 k-points, with a search for the band edges): 8.9 min on 16 vCPUs (AMD EPYC)."]}}